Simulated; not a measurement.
{"formula": "Na2ScNpTe4", "space_group": "P2/m", "property": "Bader charges", "method": {"name": "r²SCAN+rVV10, with Bader's analysis of the density", "program": "our DFT code", "known_error": "In our tests on over 100 crystals, our DFT code's and VASP's mean charges of an element differed by 0.01 e in the median, and by about 0.3 e at most, in perchlorates, where our DFT code's match a calculation with all the electrons."}, "notes": ["A Bader charge is not an oxidation state: in a salt it's usually smaller, and in an alloy it also counts how the atoms share the space.", "Our own script averages the atoms' charges, and gives any maximum of the density on a bond between two like atoms of a non-metal or metalloid to those atoms.", "The values leave out spin–orbit coupling.", "The remaining notes are on the crystal's structure and ground state.", "A partly filled 5f shell has several states in r²SCAN, and a calculation can end in one that is up to 0.1 eV per atom above the lowest, with another gap and another ranking of the magnetic orders.", "The ground state's moments on neptunium are the spins alone, without the orbital moments that spin–orbit coupling brings. The real moments on neptunium, and their order, may be quite different, or they may vanish.", "The ground state's two gaps alone don't show whether spin–orbit coupling has inverted the bands.", "With moments on an open 5f shell, the gap in r²SCAN+rVV10 was typically one to two thirds of HSE06's in our tests, both without spin–orbit coupling, which may narrow them.", "With spin–orbit coupling a gap in r²SCAN+rVV10 is usually too narrow, unless the bands are inverted, so it needn't be nearer the real one than the gap without.", "r²SCAN+rVV10 can choose the wrong magnetic order, or give one to a crystal that really has none."], "structure": {"cell": {"a": 7.57, "b": 4.369, "c": 7.824, "beta": 108.81}, "sites": [["Na", "1a", 0, 0, 0], ["Na", "1e", 0.5, 0.5, 0], ["Sc", "1f", 0, 0.5, 0.5], ["Np", "1g", 0.5, 0, 0.5], ["Te", "2m", 0.2279, 0, 0.7279], ["Te", "2n", 0.2386, 0.5, 0.2636]], "relaxed_in": "r²SCAN+rVV10", "starting_structure": "a calculated one from the Alexandria database"}, "values": {"mean_charges_e": {"Na": 0.85, "Sc": 1.72, "Np": 1.66, "Te": -1.27}, "mean_basin_volumes_Å3": {"Na": 10.1, "Sc": 12.3, "Np": 23.2, "Te": 47.3}}, "ground_state": {"method": "r²SCAN+rVV10", "program": "our DFT code", "energy_above_hull_meV_per_atom": 17, "magnetic_order": "antiferromagnetic"}, "run_times": {"this_property": ["Our DFT code, r²SCAN+rVV10 single point with Bader charges (16 atoms, 96 k-points, spin-polarised): 98 s on 16 vCPUs (Intel Xeon)."]}}